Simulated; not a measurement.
{"formula": "Se2F", "space_group": "P1", "property": "band gap", "method": {"name": "HSE06, without phonons or spin–orbit coupling, but for the values that name the coupling", "program": "dft", "known_error": "In our tests on 150 semiconductors to which it gave 1 to 4 eV, HSE06 missed the measured gap by 0.3 eV on average, and was up to about 1 eV too narrow in ionic ones."}, "notes": ["HSE06's band edges were sought on its k-mesh, at points where the ground state's bands lie at or near their edges, and where its own levels pointed to a narrower gap. So a place that symmetry doesn't fix is usually taken from those bands, and is only rough.", "Coordinates of k are in the reciprocal axes of the conventional cell."], "caution": "The crystal's structure or ground state is in some doubt; see the notes after the results.", "values": {"band_gap_eV": 1.85, "gap_type": "indirect", "valence_top_at": "zone-boundary point k = (0, 0.5, −0.5)", "conduction_bottom_at": "near k = (0.25, 0.31, −0.38)", "least_direct_gap_eV": 1.88, "least_direct_gap_at": "zone-boundary point k = (0, 0.5, −0.5)", "band_gap_with_spin_orbit_eV": 1.81}, "structure": {"cell": {"a": 4.724, "b": 5.588, "c": 6.202, "alpha": 113.95, "beta": 93.83, "gamma": 113.12}, "sites": [["Se", "1a", 0, 0, 0], ["Se", "1a", 0.1832, 0.7511, 0.6529], ["Se", "1a", 0.4754, 0.425, 0.17], ["Se", "1a", 0.7192, 0.2898, 0.4247], ["F", "1a", 0.2853, 0.5592, 0.8175], ["F", "1a", 1.0333, 0.8986, 0.4697]], "relaxed_in": "r²SCAN+rVV10", "starting_structure": "a calculated one from the Alexandria database"}, "ground_state": {"method": "r²SCAN+rVV10", "program": "dft", "energy_above_hull_meV_per_atom": 96, "band_gap_eV": 1.25, "magnetic_order": "none"}, "notes_on_the_results": {"notes": ["The gap with spin–orbit coupling is HSE06's, less the 0.04 eV that the coupling takes from the gap in r²SCAN on this structure.", "The remaining notes are on the crystal's structure and ground state.", "The crystal's relaxation moved far from the starting structure."]}, "run_times": {"this_property": ["HSE06 single point with band energies (6 atoms, 150 k-points, bands at 9 k-points): 47 s on 16 vCPUs (AMD EPYC).", "r²SCAN single point, 2 runs (6 atoms): 11 s (80 k-points) and 25 s (294 k-points) on 4 vCPUs (AMD EPYC).", "r²SCAN single point with band energies (6 atoms, 80 k-points, bands at 279 k-points): 9 s on 16 vCPUs (AMD EPYC).", "r²SCAN single point with band energies, 3 runs (6 atoms, 80 k-points): from 11 s (bands at 15 k-points) to 19 s (bands at 61 k-points) on 4 vCPUs (AMD EPYC), summing to 43 s.", "r²SCAN+SOC single point with band energies (6 atoms, 80 k-points, with a search for the band edges over many further k-points): 23 s on 16 vCPUs (AMD EPYC).", "Together these used 26 vCPU-minutes.", "Of these, the runs added for a study of the band edges with spin–orbit coupling (methods run: r²SCAN, r²SCAN+SOC) used 14 vCPU-minutes.", "A calculation may also rest on runs that weren't added for it."]}}